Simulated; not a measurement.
{"formula": "MgHg3Se4", "space_group": "I-42m", "property": "surface energy and band edges", "of": {"face": "(1 1 0)", "terminations": ["Hg2Se2, with MgHgSe2 at 2.15 Å beneath it as cut", "MgHgSe2, with Hg2Se2 at 2.15 Å beneath it as cut"]}, "method": {"name": "r²SCAN+rVV10 on a slab, with HSE06 for the band edges that are marked so", "program": "dft", "known_error": "In our tests on ten faces, ionisation energies were on average 0.4 eV off in HSE06 and 0.8 in r²SCAN, and up to 1.1 and 1.7 too low (MgO), and seven faces' affinities 0.3 and 0.4 eV off on average, and up to 0.9 and 1.2; the surface energy is untested."}, "notes": ["The cut breaks 5.7 Hg–Se (2.66 Å) and 1.9 Mg–Se (2.57 Å) bonds per nm², for the two new faces together.", "The slab's two sides differ, so its energy and stress are their means, and any pair of numbers is in the order of the terminations.", "The slab is bare and stoichiometric. A learned potential (PET-OMat) chose its cut and starting positions, from which r²SCAN+rVV10 relaxed it, with its middle held. A reconstruction may have been missed.", "The values leave out spin–orbit coupling."], "caution": "The crystal's structure or ground state is in some doubt; see the notes after the results.", "values": {"mean_surface_energy_J_per_m2": 0.38, "ionisation_energy_eV": [5.88, 5.69], "electron_affinity_eV": [5.59, 5.39], "ionisation_energy_hse06_eV": [6.15, 5.96], "electron_affinity_hse06_eV": [5.37, 5.18], "mean_tensile_surface_stress_averaged_over_directions_N_per_m": 0.3, "outer_atoms_move_out_from_slab_middle_A": [{"Se": 0.19, "Hg": -0.59}, {"Mg": -0.54, "Hg": -0.54, "Se": 0.24}]}, "structure": {"cell": {"a": 6.089, "c": 12.171}, "sites": [["Mg", "2a", 0, 0, 0], ["Hg", "2b", 0, 0, 0.5], ["Hg", "4d", 0, 0.5, 0.25], ["Se", "8i", 0.2431, 0.2431, 0.1218]], "relaxed_in": "r²SCAN+rVV10", "starting_structure": "a calculated one from the Alexandria database", "slab": {"atoms": 40, "thickness_A": 21.5, "surface_cell": {"a": 7.45, "b": 7.45, "gamma": 109.4}}}, "ground_state": {"method": "r²SCAN+rVV10", "program": "dft", "energy_above_hull_meV_per_atom": 36, "magnetic_order": "none"}, "notes_on_the_results": {"notes": ["The remaining notes are on the crystal's structure and ground state.", "In r²SCAN+rVV10, a gap as narrow as this crystal's is often half the real one, or less."]}, "run_times": {"this_property": ["The learned potential PET-OMat, first guess at the structure, which DFT may not use (8 atoms): 11 s on 4 vCPUs (Intel Xeon).", "The learned potential PET-OMat, screening and relaxations of candidate slabs, 3 runs (at most 128 atoms): from 35 s (1 face) to 3.8 min (13 faces) on 16 vCPUs (Intel Xeon), summing to 6.3 min.", "r²SCAN+rVV10 relaxation in a fixed cell, 6 runs (cell with vacuum): from 23 s (24 atoms, 9 k-points, 4 steps) to 2.1 min (64 atoms, 8 k-points, 6 steps) on 16 vCPUs (AMD EPYC), summing to 5.9 min.", "r²SCAN+rVV10 single point, 8 runs (cell with vacuum): from 19 s (24 atoms, 16 k-points) to 82 s (64 atoms, 15 k-points) on 16 vCPUs, summing to 5.2 min.", "r²SCAN+rVV10 single point, 5 runs: from 17 s (8 atoms, 128 k-points) to 60 s (16 atoms, 105 k-points) on 4 vCPUs (AMD EPYC), summing to 2.9 min.", "r²SCAN+rVV10 single point with band energies, 3 runs (cell with vacuum): from 48 s (32 atoms, 25 k-points, bands at 16 k-points) to 2.9 min (64 atoms, 15 k-points, bands at 14 k-points) on 16 vCPUs, summing to 4.7 min.", "r²SCAN+rVV10 single point with band energies (8 atoms, 75 k-points, bands at 1 k-point): 10 s on 4 vCPUs (AMD EPYC).", "HSE06 single point (8 atoms, 75 k-points): 18 s on 16 vCPUs (AMD EPYC).", "HSE06 single point with band energies (8 atoms, 75 k-points, bands at 3 k-points): 39 s on 16 vCPUs (AMD EPYC).", "HSE06 single point, 3 runs (cell with vacuum): from 65 s (24 atoms, 9 k-points) to 6.5 min (48 atoms, 6 k-points) on 16 vCPUs (AMD EPYC), summing to 9.3 min.", "Together these used 8.9 vCPU-hours.", "These runs were for 3 cuts of its faces together."]}}